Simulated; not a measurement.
{"formula": "Hf3N4", "space_group": "I-43d", "property": "relaxed structure and ground state", "method": {"name": "OFR2", "program": "VASP 6.6.1", "in_general": "The crystal is relaxed with density functional theory in VASP, a plane-wave PAW code, using OFR2, a meta-GGA functional that takes the density's Laplacian in place of the orbitals' kinetic energy, with spin. DFT starts from a learned potential's guess (PET-MAD or PET-OMat) where that lies near the starting structure, and from the starting structure too where the guess goes far. A few collinear magnetic orders are tried wherever a moment survives, and the relaxation keeps the starting symmetry unless such an order lowers it. All this is at 0 K, for perfectly ordered crystals, without zero-point energy, spin–orbit coupling, a Hubbard U or long-range dispersion forces. VASP gives the energies, forces and stresses, and our own optimiser moves the atoms and the cell, with the stress corrected for the finite cutoff. In our tests 14 of 17 magnets with up to four atoms gave a result, for 4 to 38 core-hours each, and most larger ones hadn't after three hours on 16 CPUs. Its stress missed its energy's slope by enough to move the volumes of elemental H, Mn and Fe by 4 to 5%, and its forces on Zr were noisy by up to 0.08 eV/Å. Two elements that it doesn't take here converged in it to energies that seem too low by over 0.1 eV per atom, and a compound could do the same.", "caveats": ["In our tests this functional took one or more elements, which it isn't run on, to energies that seem too low by over 0.1 eV per atom. A compound could do the same."]}, "values": {"volume_Å3_per_atom": 10.6, "density_g_per_cm3": 13.24, "formation_energy_eV_per_atom": -1.76, "band_gap_eV": 1.15, "least_direct_gap_eV": 1.15, "magnetic_order": "none"}, "structure": {"cell": {"a": 6.67}, "sites": [["Hf", "12a", 0.375, 0, 0.25], ["N", "16c", 0.0688, 0.0688, 0.0688]], "relaxed_in": "OFR2", "starting_structure": "a measured one from the Crystallography Open Database", "before_relaxation": {"space_group": "I-43d", "cell": {"a": 6.701}, "sites": [["Hf", "12a", 0.375, 0, 0.25], ["N", "16c", 0.063, 0.063, 0.063]]}}, "measured": ["Measured at an unlisted temperature: a = 6.701 Å (Zerr et al., Nature Materials, 2003; COD 1533300). That crystal was made under high pressure. The relaxed volume is 1.4% smaller. In the measured cell, the relaxed fractional coordinates put every atom within 0.07 Å of its measured place."], "notes_on_the_results": {"notes": ["Relaxed Hf₃N₄: space group I-43d, 14 atoms in the primitive cell, 10.60 Å³ per atom, 13.24 g/cm³", "Neighbours: Hf has 8 N (4 at 2.21 and 4 at 2.42 Å) and 12 Hf (8 at 3.12 and 4 at 3.73 Å). N has 6 Hf (3 at 2.21 and 3 at 2.42 Å).", "Formation energy: −1.760 eV per atom, from hcp Hf (space group P6_3/mmc) and N₂ molecules.", "Magnetism: no moments survive from a start with parallel spins.", "Band gap (OFR2): 1.15 eV, direct, at Γ."]}, "run_times": {"this_calculation": ["VASP, OFR2 single point, 2 runs (14 atoms): 2.6 min (5×5×5 k-mesh) and 3.5 min (32 k-points, spin-polarised, light settings) on 4 vCPUs (AMD EPYC).", "The learned potential PET-OMat, finite-difference Hessian to precondition DFT's relaxation (14 atoms): 8 s on 4 vCPUs (AMD EPYC).", "VASP, OFR2 relaxation (14 atoms, 32 k-points, 3 steps): 4.4 min on 4 vCPUs (AMD EPYC).", "VASP, OFR2 single point with band energies (14 atoms, 4×4×4 k-mesh, bands at 34 k-points): 5.5 min on 4 vCPUs (AMD EPYC).", "Together these used 65 vCPU-minutes."]}}